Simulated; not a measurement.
{"formula": "HfO(SO4)", "space_group": "C2/c", "property": "electric field gradients and quadrupole couplings", "method": {"name": "r²SCAN", "program": "dft", "known_error": "In our tests on 74 crystals, 83 quadrupole couplings of various elements lay typically 10% from the measured ones, and within 25% four times in five, though small ones can be far off."}, "notes": ["The gradients are for atoms at rest. Vzz is the tensor's principal value of largest size. A coupling is the size of eQVzz/h, for the isotope's tabulated quadrupole moment Q (Stone, IAEA, INDC(NDS)-0833, 2021). A site's number counts its element's sites in the structure's order.", "Spin–orbit coupling is left out, which can move the gradients at and beside Hf. In our tests it moved some heavy elements' by next to nothing, and Bi's in Bi₂Se₃ by over half.", "The remaining notes are on the crystal's structure and ground state.", "The gap in r²SCAN is typically 20 to 30% too narrow, by our tests."], "caution": "The crystal's structure or ground state is in some doubt; see the notes after the results.", "values": {"sites": {"Hf1": {"Vzz_1e21_V_per_m2": -58.6, "asymmetry": 0.16, "isotope": "177Hf", "quadrupole_coupling_size_MHz": 4772, "highest_NQR_line_MHz": 1020}, "Hf2": {"Vzz_1e21_V_per_m2": 26.1, "asymmetry": 0.64, "isotope": "177Hf", "quadrupole_coupling_size_MHz": 2128, "highest_NQR_line_MHz": 436}, "S": {"Vzz_1e21_V_per_m2": -1.8, "asymmetry": 0.69, "isotope": "33S", "quadrupole_coupling_size_MHz": 3.02, "highest_NQR_line_MHz": 1.62}, "O1": {"Vzz_1e21_V_per_m2": 14.5, "asymmetry": 0.13, "Vzz_axis": "towards a neighbouring S", "isotope": "17O", "quadrupole_coupling_size_MHz": 8.98, "highest_NQR_line_MHz": 2.69}, "O2": {"Vzz_1e21_V_per_m2": 14.2, "asymmetry": 0.03, "Vzz_axis": "towards a neighbouring S", "isotope": "17O", "quadrupole_coupling_size_MHz": 8.81, "highest_NQR_line_MHz": 2.64}, "O3": {"Vzz_1e21_V_per_m2": 1.46, "asymmetry": 0.48, "Vzz_axis": "at 76° to its shortest bond (to Hf)", "isotope": "17O", "quadrupole_coupling_size_MHz": 0.904, "highest_NQR_line_MHz": 0.26}, "O4": {"Vzz_1e21_V_per_m2": 14.3, "asymmetry": 0.07, "Vzz_axis": "towards a neighbouring S", "isotope": "17O", "quadrupole_coupling_size_MHz": 8.86, "highest_NQR_line_MHz": 2.66}, "O5": {"Vzz_1e21_V_per_m2": 14.2, "asymmetry": 0.08, "Vzz_axis": "towards a neighbouring S", "isotope": "17O", "quadrupole_coupling_size_MHz": 8.76, "highest_NQR_line_MHz": 2.62}}}, "structure": {"cell": {"a": 5.334, "b": 14.388, "c": 9.853, "beta": 91.62}, "sites": [["Hf", "4c", 0.25, 0.25, 0], ["Hf", "4e", 0, 0.0835, 0.25], ["S", "8f", 0.2525, 0.1077, 0.5708], ["O", "8f", -0.0029, 0.3498, 0.416], ["O", "8f", 0.0627, 0.1817, 0.5902], ["O", "8f", 0.2129, 0.1692, 0.1609], ["O", "8f", 0.2199, 0.066, 0.4338], ["O", "8f", 0.2278, 0.0367, 0.6747]], "relaxed_in": "r²SCAN", "starting_structure": "a guess, made by putting other elements into another crystal's structure, and relaxing or resizing it with learned potentials"}, "ground_state": {"method": "r²SCAN", "program": "dft", "energy_above_hull_meV_per_atom": 18, "magnetic_order": "none"}, "notes_on_the_results": {"notes": ["By Löwdin's projections, O1's p orbital along the axis of Vzz holds 1.44 electrons, and the two across it 1.78 each on average; O2's p orbital along the axis of Vzz holds 1.44 electrons, and the two across it 1.78 each on average; O4's p orbital along the axis of Vzz holds 1.44 electrons, and the two across it 1.78 each on average. These counts move charge from anions to cations, so they compare only between sites with like neighbours, and to about 0.03 electron. In our tests such counts followed large changes of a gradient, but not always those of about 10%.", "The remaining notes are on the crystal's structure and ground state.", "Another structure of this formula, one built by analogy with a form of TiSO₅, in space group Pnma, lies 10 meV per atom below the crystal."]}, "run_times": {"this_property": ["r²SCAN single point with electric field gradients (28 atoms, 108 k-points): 19 s on 16 vCPUs (AMD EPYC).", "r²SCAN single point (28 atoms, 108 k-points): 23 s on 16 vCPUs (AMD EPYC).", "Together these used 11 vCPU-minutes."]}}